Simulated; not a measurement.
{"formula": "Ga2Cr4O9", "space_group": "P-3c1", "property": "magnetocrystalline anisotropy and orbital moments", "method": {"name": "r²SCAN with spin–orbit coupling, in the projected form, by second variation, without the spins' canting", "program": "dft", "known_error": "On insulators with first-row d³ or high-spin d⁵ ions in our tests, it missed the measured anisotropy by up to 0.35 meV per magnetic atom. On eight of those in the DFT code, second variation missed by up to 0.13 meV, which was half of that crystal's measured value, and gave the wrong sign for one with a tiny anisotropy. r²SCAN has no unique form for spins that can tilt. On 60 random magnets with small cells, in the DFT code but with older PAW data and coarser k-meshes, the spin–orbit part in its multicollinear form, which we trust less, differed from the projected form's by a median of 21%, and had the other sign for 6."}, "notes": ["The anisotropy is for 0 K, and includes the dipolar energy. We haven't tested the orbital moments against measurements.", "The remaining notes are on the crystal's structure and ground state.", "In our tests on oxides, the gap in r²SCAN with a U missed measured ones by 0.5 eV on average, and was about as often too wide as too narrow.", "r²SCAN+U can choose the wrong magnetic order, or give one to a crystal that really has none."], "caution": "Some of these results are doubtful; see the notes after them.", "values": {"anisotropy_constant_MJ_per_m3": -0.14, "anisotropy_energy_meV_per_magnetic_atom": -0.032, "easy_plane_at_right_angles_to": "c", "direction_is_clear_of_the_known_error": false, "orbital_moments_μB": {"spins along c": {"Cr1": -0.023, "Cr2": -0.023}, "spins along a": {"Cr1": -0.022, "Cr2": -0.022}}}, "structure": {"cell": {"a": 4.985, "c": 13.543}, "sites": [["Ga", "4c", 0, 0, 0.1478], ["Cr", "4d", "1/3", "2/3", 0.0139], ["Cr", "4d", "1/3", "2/3", 0.3167], ["O", "6f", 0.3031, 0, 0.25], ["O", "12g", 0.0284, 0.3601, 0.9165]], "relaxed_in": "r²SCAN+U (U = 1 eV on Cr)", "starting_structure": "a calculated one from the Alexandria database"}, "ground_state": {"method": "r²SCAN+U", "program": "dft", "energy_above_hull_meV_per_atom": 17, "magnetic_order": "antiferromagnetic"}, "notes_on_the_results": {"notes": ["In the calculated order, spins are opposed in all of the Cr1–Cr2 pairs at 2.67 Å and in all of the Cr1–Cr1 pairs at 2.90 Å. An element's sites are numbered as they come in the structure. The real crystal's pattern can be another.", "Spin–orbit coupling is added to the collinear state by second variation. In r²SCAN the spin moments within atomic spheres are Cr1 ±2.38, Cr2 ±2.41 μB. This calculation leaves out the U, so its moments and gap differ from the ground state's. Without spin–orbit coupling, and on a rough k-mesh, the gap is about 2.6 eV.", "The spins come out lying in the plane at right angles to c. Along c they cost 0.0322 meV per magnetic atom more, so K = −0.142 MJ/m³. K is less than semilocal functionals usually miss by in an insulator, so which direction is easier isn't settled.", "In meV per magnetic atom, the energy along a less that along c is made of +0.011 from spin–orbit coupling in second variation and −0.043 from the dipolar fields between the atoms (without a sample's shape). Half the change in each element's spin–orbit energy is Ga −0.001, Cr +0.012, O +0.000. That splits what two elements cause together equally between them, and would add up to the first part if second order were exact.", "Orbital moments are means over a site's atoms, projected on orthogonalised (Löwdin) atomic orbitals, in second variation, and positive where parallel to the atom's spin.", "The dipolar part is summed over the spin density of the run without spin–orbit coupling. It leaves out each atom's field on itself, taking an atom to be all the points that lie nearest to it. With touching spheres as the atoms, it would be −0.042 meV per magnetic atom, in place of −0.043.", "In its projected form, r²SCAN sees the spin density only along the direction that is being tested, so a tilt of the spins away from that direction has no exchange field. Symmetry lets the spins cant when they lie along some of these directions. The projected form leaves out the energy of that canting, which can exceed the whole anisotropy, and reverse its sign. Second variation in the multicollinear form, which includes canting but can also give an ion a false anisotropy, above all one of spin ½, would make the whole energy along a less that along c −0.0291 meV per magnetic atom, in place of −0.0322.", "The finest k-mesh has 400 points, with a smearing of 0.05 eV. The directions are compared by their free energies at that smearing. The PAW data and the cutoff, of 594 eV, are the defaults of the DFT code."]}, "run_times": {"this_property": ["r²SCAN single point (30 atoms, 50 k-points, spin-polarised): 42 s on 4 vCPUs (Intel Xeon).", "NumPy and SciPy, dipolar sum over the spin density: 30 s on 4 vCPUs (Intel Xeon).", "r²SCAN single point with force-theorem magnetic anisotropy, continued from the converged state, 3 runs (30 atoms, 50 k-points, spin-polarised): from 94 s to 6.6 min (400-point k-mesh for the non-self-consistent bands) on 4 vCPUs (Intel Xeon), summing to 13 min.", "Together these used 59 vCPU-minutes."]}}